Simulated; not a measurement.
{"property": "XPS core-level shifts at a defect", "host": "diamond", "formula": "C", "space_group": "Fd-3m", "defect": "Mg on a site of C next to N on a site of C", "symbol": "Mg_C–N_C(-1)", "charge": -1, "series": ["Core-level shifts of Mg in diamond", "Core-level shifts of N in diamond", "Core-level shifts of the host's atoms around a guest on a site of C next to N on a site of C in diamond"], "method": "Every value is calculated by DFT, and not measured, in the plane-wave PAW program VASP 6.6.1. The cell has 216 sites, on a lattice from r²SCAN in our DFT code, with one mean-value k-point, a cutoff of 410 eV and the PAW files C, Mg_GW and N. The start is the lowest state of this charge in an earlier search of many sites, shapes and spins, in r²SCAN and HSE06. Its relaxation is in the meta-GGA r²SCAN, as a closed shell. That state's bonds, charges and core levels are used to choose at most three atoms, within 5.5 Å of the defect. On that structure, r²SCAN, the screened hybrid HSE06 and the GGA PBEsol give each one's binding energy as the difference of two total energies (ΔSCF), without and with a whole core hole. Its electron leaves the cell, the valence electrons relax, and the atoms and the other core electrons are held. The hole has no spin, and there is no spin–orbit coupling. Such an energy holds a constant of the PAW file, so only its shift is given, from a reference in the same supercell. Our own code aligns each cell with the perfect one by its far atoms' core levels, and takes out the potential of a charged defect's images, as Kumagai and Oba's point charges (Phys. Rev. B 89, 195205) in the crystal's calculated static permittivity. The warm-ups start from neutral atoms' density, which in a charged cell draws a harmless warning from VASP's mixer (BRMIX).", "definitions": "A positive shift is to a higher binding energy. It's that between two peaks of one sample, with one Fermi level, in the limit of few defects. A defect that moves the Fermi level also moves all the peaks together, which isn't counted. A charged defect's own potential is counted, with no screening by free carriers or by a nearby defect of the other sign. The initial-state part is from the Kohn–Sham core level in the ground state, and the screening part is the rest, which is negative where the electrons screen the hole better than at the reference. The final state is the one that an SCF with a closed shell reached, and there are no satellites, widths or intensities. Few atoms lie beside a dilute defect, so a shift doesn't show that its peak could be seen. A small v is a vacancy.", "lab_check": "This method missed its lab check, whose mark was a mean miss of 25%. On 36 shifts of a host's atom with one or two known bonds changed, r²SCAN's mean miss was 0.63 eV, or 56% of the measured shifts' mean size (59% in HSE06 and 52% in PBEsol). Of the 34 that were measured at 0.3 eV or more, it gave 33 the right sign and 1 almost no shift, but it gave the smaller shift of Si–H in silicon the wrong sign. All are lines of O, C, Si, Ge or As, so no metal's line was checked, and none was measured at a lone defect in a bulk crystal. They are of the same bond at a surface, at an interface or in a film, where its strain, screening and charge differ. Our shift was too large in 13 of the 14 where our defect was charged (mostly O–H), and too small in 15 of the 22 where it was neutral. On 6 shifts between two forms of a guest, mostly in heavily doped or implanted samples, r²SCAN's mean miss was 2.55 eV (89%), with every sign right. Most of that miss is from two shifts in SiO₂ between forms of opposite charge, which it made about 2.5 times too large.", "known_error": "In our tests in r²SCAN, a cell about twice as large moved 35 shifts at 16 charged defects by a mean 0.02 eV (1.5% of their mean size) and at most 0.08, and 12 shifts at 6 neutral ones by a mean 0.04 eV (6%) and at most 0.15, at a deep defect in silicon. A cutoff of 600 eV with harder PAW files for the light elements moved 20 shifts by a mean 0.01 eV (0.7%). Like atoms' core levels in the perfect cells differ by up to 0.04 eV, and mostly by under 0.01, so a shift of under 0.1 eV means little. Searching 61 defects again, with three times the random moves, found a lower state at 7 of their 183 stable charges (4%).", "notes": ["A list of an atom's neighbours stops at twelve or fourteen, and may skip mere contacts, so more atoms can lie within its range of lengths.", "With one k-point, atoms that should be alike beside a deep defect in silicon can differ in their places and shifts, and the most shifted of them is the one given. This host has shown the same error.", "In our test on one pair of gas molecules, the frozen core of this PAW file for Mg made the Mg 2p shift 13% larger than all-electron ΔSCF's in PySCF."], "lines": [{"line": "Mg 2p", "atom": "Mg1", "which": "the defect's own Mg", "neighbours_in_r²SCAN": "1 N at 1.81 Å and 13 C at 1.83 to 2.58 Å", "against": "the line of Mg_C(-2) in the same crystal", "shift_eV": {"r²SCAN": 1.6, "HSE06": 1.64, "PBEsol": 1.56}, "agreement_between_methods": "The three methods agree on the sign. They span 0.08 eV, or 5% of their mean size.", "parts_in_r²SCAN_eV": {"initial_state": 1.46, "screening": 0.14}, "alignment_and_images_included_in_r²SCAN_eV": 0.64, "reference_sites_in_r²SCAN": [{"neighbours": "14 C at 1.83 to 2.56 Å"}]}, {"line": "N 1s", "atom": "N2", "which": "the defect's own N", "neighbours_in_r²SCAN": "3 C at 1.48 Å and 1 Mg at 1.81 Å", "against": "the line of N_C(+1) in the same crystal", "shift_eV": {"r²SCAN": -3.75, "HSE06": -3.89, "PBEsol": -3.75}, "agreement_between_methods": "The three methods agree on the sign. They span 0.14 eV, or 4% of their mean size.", "parts_in_r²SCAN_eV": {"initial_state": -4.42, "screening": 0.67}, "alignment_and_images_included_in_r²SCAN_eV": -1.22, "reference_sites_in_r²SCAN": [{"neighbours": "4 C at 1.56 Å"}]}, {"line": "C 1s", "atom": "C6", "which": "the C whose bonds the defect changes most, or one of several such, which is on or near a site of its own, 1.8 Å from the nearest part of the defect", "neighbours_in_r²SCAN": "3 C at 1.48 Å and 1 Mg at 1.83 Å", "against": "the line of C in the perfect crystal", "shift_eV": {"r²SCAN": -3.94, "HSE06": -4.06, "PBEsol": -3.82}, "agreement_between_methods": "The three methods agree on the sign. They span 0.24 eV, or 6% of their mean size.", "parts_in_r²SCAN_eV": {"initial_state": -4.06, "screening": 0.12}, "alignment_and_images_included_in_r²SCAN_eV": -0.56, "reference_sites_in_r²SCAN": [{"neighbours": "4 C at 1.54 Å"}]}], "structure_in_r²SCAN": {"shape": "One Mg lies on a 4-fold site of C, with 1 N at 1.81 Å and 11 C at 1.83 to 2.56 Å. One N lies on a 4-fold site of C, with 3 C at 1.48 Å and 1 Mg at 1.81 Å. Those two atoms are 1.81 Å apart.", "largest_force_eV_per_Å": 0.01, "triplet_above_the_closed_shell_at_this_structure_and_k_point_eV": 3.31, "nearest_and_most_shifted_atoms": {"columns": "atom, x, y and z (Å from the defect's middle), and initial-state shift (eV; C 1s, Mg 2p and N 1s) from its own site in the perfect crystal, or for one of the defect's own atoms from its reference", "rows": ["Mg1 0.522 -0.522 0.523 +1.46", "N2 -0.521 0.522 -0.523 -4.42", "C3 -1.278 -0.505 -1.279 +0.58", "C4 0.506 1.278 -1.279 +0.58", "C5 -1.278 1.279 0.505 +0.57", "C6 -0.517 -1.587 1.586 -4.06", "C7 1.587 0.517 1.586 -4.06", "C8 1.587 -1.586 -0.518 -4.03", "C9 -0.354 2.163 -2.164 -0.41", "C10 -2.163 0.355 -2.164 -0.41", "C11 -2.163 2.163 -0.355 -0.41", "C12 1.422 2.132 -0.342 -0.41", "C13 -0.341 2.132 1.421 -0.41", "C14 1.422 0.342 -2.133 -0.41", "C15 -0.341 -1.422 -2.133 -0.41", "C16 -2.132 0.341 1.421 -0.41", "C17 -1.272 -0.570 2.349 -0.95", "C18 -1.272 -2.350 0.569 -0.95", "C19 2.345 -0.509 2.344 -1.08", "C20 0.509 -2.345 2.344 -1.08", "C21 2.344 -2.344 0.508 -1.08"]}, "references": {"Mg_C(-2)": "One Mg lies on a 4-fold site of C, with 12 C at 1.83 to 2.56 Å.", "N_C(+1)": "One N lies on a 4-fold site of C, with 4 C at 1.56 Å."}, "primitive_cell_Å": ["0.0000 1.7799 -1.7799", "-1.7799 -1.7799 0.0000", "0.0000 1.7799 1.7799"], "supercell_matrix": [[-3, 0, 3], [-3, 0, -3], [-3, -6, -3]], "nearest_image_Å": 10.7}, "run_times": ["r²SCAN relaxation in VASP, with core levels and a triplet's single point, 3 runs (216 atoms): 276 to 813 s each on 16 vCPUs (AMD EPYC).", "r²SCAN relaxation of the perfect cell in VASP, with core levels and Bader charges (216 atoms): 156 s on 16 vCPUs (AMD EPYC).", "r²SCAN single point in VASP, and its Bader charges in critic2 (216 atoms): 141 s on 16 vCPUs (AMD EPYC).", "r²SCAN single points without a core hole and with each, in VASP, from a semilocal warm-up, 4 runs (216 atoms): 201 to 666 s each on 16 vCPUs (AMD EPYC, Intel Xeon).", "HSE06 single point without a core hole, in VASP, from a semilocal warm-up, 4 runs (216 atoms): 312 to 394 s each on 16 vCPUs (AMD EPYC).", "HSE06 single point with a core hole, in VASP, from a semilocal warm-up, 6 runs (216 atoms): 249 to 373 s each on 16 vCPUs (AMD EPYC, Intel Xeon).", "PBEsol single points without a core hole and with each, in VASP, from a semilocal warm-up, 4 runs (216 atoms): 91 to 228 s each on 16 vCPUs (AMD EPYC, Intel Xeon).", "PBEsol single point without a core hole, in VASP, from a semilocal warm-up (216 atoms): 80 s on 16 vCPUs (AMD EPYC)."]}